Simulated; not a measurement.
{"formula": "Hf2TiSe6", "space_group": "C2/m", "property": "effective masses", "method": {"name": "r²SCAN+rVV10 without spin–orbit coupling or phonons, as the bare bands' conductivity masses, averaged over each edge's carriers at 300 K", "program": "The DFT code and BoltzTraP2 26.3.1"}, "notes": ["A carrier's mass is the harmonic mean over directions.", "The distance to the next band is the least at one k-point, among the states within 0.1 eV of the edge.", "Coordinates of k are in the reciprocal axes of the conventional cell.", "The remaining notes are on the crystal's structure and ground state.", "With spin–orbit coupling a gap in r²SCAN+rVV10 is usually too narrow, so it needn't be nearer the real one than the gap without."], "caution": "Some of these results are doubtful; see the notes after them.", "values": {"electron_mass_mₑ": 0.59, "electron_masses_by_direction_mₑ": {"along b": 0.27, "at 12° from the normal to the ab plane": 0.98, "at 12° from a": 2.2}, "electron_mass_within_layers_mₑ": 0.44, "electron_density_of_states_mass_mₑ": 1.5, "effective_density_of_conduction_states_at_300_K_per_cm3": 4.5e+19, "conduction_bottom_at": "zone-boundary point k = (1, 0, 0)", "distance_to_the_next_conduction_band_eV": 0.44, "hole_mass_mₑ": 0.29, "hole_masses_by_direction_mₑ": {"at 18° from [10−1]": 3.5, "across that direction": 0.2}, "hole_mass_within_layers_mₑ": 0.2, "hole_density_of_states_mass_mₑ": 0.75, "effective_density_of_valence_states_at_300_K_per_cm3": 1.6e+19, "valence_top_at": "Γ", "distance_to_the_next_valence_band_eV": 0.0}, "structure": {"cell": {"a": 16.48, "b": 3.692, "c": 7.654, "beta": 105.94}, "sites": [["Hf", "4i", 0.3354, 0, 0.669], ["Ti", "2a", 0, 0, 0], ["Se", "4i", 0.1621, 0, 0.0808], ["Se", "4i", 0.1664, 0, 0.5824], ["Se", "4i", 0.5021, 0, 0.7652]], "relaxed_in": "r²SCAN+rVV10", "starting_structure": "a calculated one from the Alexandria database"}, "ground_state": {"method": "r²SCAN+rVV10", "program": "dft", "energy_above_hull_meV_per_atom": 21, "magnetic_order": "none"}, "notes_on_the_results": {"notes": ["Two bands meet at the valence top.", "The gap of these bands, 0.19 eV, is well under HSE06's with spin–orbit coupling, 0.40, so a light band's mass is probably too light.", "The remaining notes are on the crystal's structure and ground state.", "In r²SCAN+rVV10, a gap as narrow as this crystal's is often half the real one, or less."], "on_the_method": {"known_error": "These bands' gap is far from HSE06's, which our tests don't cover, and a light band's mass can then be off by a factor of two or more."}}, "run_times": {"this_property": ["r²SCAN+rVV10 single point with band energies, 5 runs (9 atoms, 108 k-points): from 10 s (bands at 85 k-points) to 18 s (bands at 258 k-points) on 16 vCPUs (AMD EPYC), summing to 74 s.", "BoltzTraP2, band interpolation and Boltzmann transport (9 atoms, 5 bands, 596 irreducible k-points): 12 s on 4 vCPUs (AMD EPYC).", "Together these used 21 vCPU-minutes."]}}